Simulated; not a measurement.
{"formula": "Au4InSn2Bi", "space_group": "I4/mmm", "property": "optical response and colour of a metal", "method": {"name": "r²SCAN", "program": "dft", "known_error": "In our tests on 21 metals, its reflectance near 633 nm missed the measured one by 4 percentage points in the median, but by 19 to 28 in copper, TiN and AuAl₂, and in an earlier test by 38 in VN."}, "notes": ["The spectrum is that of independent particles, without local fields or spin–orbit coupling. The free electrons' damping isn't calculated, but taken as 0.1 eV. The transitions between bands are smeared by 0.1 eV, and their lifetimes, which would smooth peaks and dips, are left out.", "A reflectance is a flat surface's at normal incidence, and the colour is that of its mirror reflection in daylight. They and ε are means over polarisations. The film is free-standing and has that mean ε, and the sunlight is AM1.5G. The sphere is far smaller than the wavelength, and a value for a range is a mean over photon energy.", "r²SCAN puts the filled d bands of Au too high, so any transitions from them begin too low, in a true metal by some tenths of an eV.", "The lowest plasmon is taken as the first energy at which ε₁ rises through zero with an ε₂ under 2, or under 5 if that zero is sharp. The strongest peak of energy loss can lie far higher. Over 8 eV ε₁ often grazes zero, so the plasmon can be many eV wide, and another zero could have counted. Its energy hasn't been tested against measurement."], "values": {"unscreened_plasma_energy_of_free_electrons_eV": 8.21, "least_unscreened_plasma_energy_over_polarisations_eV": 8.13, "polarisation_of_plasmon_and_onset": "none, as they are those of the mean ε", "lowest_plasmon_eV": 10.03, "interband_onset_eV": null, "reflectance_percent": {"450 nm": 84, "550 nm": 82, "633 nm": 83, "650 nm": 83}, "permittivity_at_633_nm": {"ε1": -30, "ε2": 18}, "interband_ε2": {"0.5 eV": 123, "0.75 eV": 63, "1 eV": 40, "1.25 eV": 25, "1.5 eV": 22, "2 eV": 16, "3 eV": 5.3, "5 eV": 3.1}, "plasmonic_quality_−ε1/ε2_at_633_nm": 1.6, "colour_CIELAB": {"L*": 93, "a*": 1, "b*": -1, "C*": 2}, "sunlight_absorbed_by_an_opaque_piece_percent": 14, "daylight_through_a_10_nm_film_percent": 18, "width_of_hyperbolic_range_eV": 0.0, "absorption_of_a_small_sphere_in_water_um2_per_um3": {"400 to 700 nm": 7.0, "700 to 1350 nm": 1.6}, "mean_interband_ε2_from_800_to_2500_nm": 47}, "structure": {"cell": {"a": 5.753, "c": 11.435}, "sites": [["Au", "4c", 0, 0.5, 0], ["Au", "4e", 0, 0, 0.2413], ["In", "2a", 0, 0, 0], ["Sn", "4d", 0, 0.5, 0.25], ["Bi", "2b", 0, 0, 0.5]], "relaxed_in": "r²SCAN", "starting_structure": "a calculated one from the Alexandria database"}, "ground_state": {"method": "r²SCAN", "program": "dft", "energy_above_hull_meV_per_atom": 58, "magnetic_order": "none"}, "notes_on_the_results": {"notes": ["The free electrons' plasma energy is 8.21 eV (8.2 across c and 8.1 along c). With the transitions between bands, the lowest plasmon lies at 10.03 eV, where the mean ε₁ rises through zero and ε₂, with the free electrons' part, is 1.1.", "Up to 8 eV, the mean ε₂ of the transitions between bands has a local peak of 3.1 at 5.1 eV. It is already over 1 at 0.3 eV, the lowest energy that is looked at, so no onset is given. A clear window, in which it stays under 1 just above the plasmon, is looked for only where the plasmon lies under 5 eV.", "At 633 nm, depending on the polarisation, it reflects 82% across c and 85% along c, a contrast of 3 points.", "The absorption of a small sphere of it in water has no strong, clear peak between 0.5 and 5 eV, but rises to 168 μm² per μm³ by 5 eV. The sphere's plasmon needs ε₁ near −3.5 and a small ε₂."]}, "run_times": {"this_property": ["r²SCAN single point with independent-particle optics (8 atoms, 392 k-points, 196-point k-mesh for the optics, 123 bands, k·p interpolation between the k-points): 73 s on 4 vCPUs (AMD EPYC)."]}}